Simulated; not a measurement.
{"formula": "Sr2Co(BO3)2", "space_group": "C2/m", "property": "orbital make-up of the electronic states", "method": {"name": "r²SCAN+U (U = 2.3 eV on Co), with Löwdin's projections of the states", "program": "our DFT code", "known_error": "In our tests on eleven compounds of Cr to Ni, VASP's U, which acts on other orbitals than our DFT code's, gave the d states 1 to 9 points more of the valence edge, in one made the lowest empty state another band's, and moved the d states' centre up by up to 0.4 eV and the anion's p down by up to 0.6 in the five where those were compared, while another choice of orbitals often changes a share by 10 to 60% of itself."}, "notes": ["Our DFT code projects the states on free atoms' orbitals, made orthogonal by Löwdin's method, and our own script averages over energy, so counts and shares are approximate.", "A shell's centre is the mean energy of the middle 80% of its filled states, over all its element's atoms, and its marks are the means around their 10% and 90% points. Its count includes its share of the bonds, so a formally empty shell has one too.", "What a shell has below the lowest energy that is counted, as in the 2s bands of N, O and F, is left out, so its count can be short.", "Energies are from the valence-band top, and states are counted down to −12 eV. A shell may have gaps between its marks, so its centre is a mean and needn't be a level. Weight in a distant band can pull a mark far out, and the centre too.", "The U lowers the filled states of the shell that it acts on and raises the empty ones, so these figures depend on its size.", "The shares of the highest filled and the lowest empty state are means over any states that are degenerate with them. Those within 0.3 eV can differ, since a flatter band nearby can outweigh that state.", "The rest of the states lies in shells that aren't named, such as most elements' outer s, or in no orbital, as between the atoms. Most metals' empty p shells aren't projected on, so their neighbours' counts and shares take in part of that weight.", "The empty d shell of Sr is projected on for the shares, and not for the counts.", "The d shell of Sr is wide enough to take in part of the neighbours' states, so its weight in the filled states can be too high.", "The remaining notes are on the crystal's structure and ground state.", "In our tests on oxides, the gap in r²SCAN with a U missed measured ones by 0.5 eV on average, and was about as often too wide as too narrow.", "r²SCAN+U can choose the wrong magnetic order, or give one to a crystal that really has none."], "caution": "The crystal's structure or ground state is in some doubt; see the notes after the results.", "structure": {"cell": {"a": 9.06, "b": 5.142, "c": 6.119, "beta": 118.12}, "sites": [["Sr", "4i", 0.2077, 0, 0.6862], ["Co", "2a", 0, 0, 0], ["B", "4i", 0.4407, 0, 0.2377], ["O", "4i", 0.2721, 0, 0.1599], ["O", "8j", 0.0285, 0.269, 0.2752]], "relaxed_in": "r²SCAN+U (U = 2.3 eV on Co)", "starting_structure": "a calculated one from the Open Quantum Materials Database"}, "values": {"filled_shells": {"Co 3d": {"electrons_per_atom": 7.2, "centre_eV": -2.44, "lower_mark_eV": -5.3, "upper_mark_eV": -0.2}, "B 2p": {"electrons_per_atom": 1.0, "centre_eV": -4.76, "lower_mark_eV": -5.8, "upper_mark_eV": -2.9}, "O 2p": {"electrons_per_atom": 5.1, "centre_eV": -3.04, "lower_mark_eV": -6.0, "upper_mark_eV": -0.9}}, "shares_within_0.3_eV_of_the_valence_band_top_percent": {"Co 3d": 64, "O 2p": 33, "Sr 4d": 1, "the rest": 1}, "shares_within_0.3_eV_of_the_conduction_band_bottom_percent": {"Co 3d": 93, "O 2p": 4, "Sr 4d": 2, "the rest": 1}, "shares_of_the_highest_filled_state_percent": {"Co 3d": 59, "O 2p": 39, "Sr 4d": 1, "the rest": 1}, "shares_of_the_lowest_empty_state_percent": {"Co 3d": 92, "O 2p": 3, "Sr 4d": 2, "the rest": 2}}, "ground_state": {"method": "r²SCAN+U", "program": "our DFT code", "energy_above_hull_meV_per_atom": 0, "magnetic_order": "antiferromagnetic"}, "notes_on_the_results": {"notes": ["The remaining notes are on the crystal's structure and ground state.", "The electrons with a U may settle in several states, and this is the lowest that a search found in this cell."]}, "run_times": {"this_property": ["Our DFT code, r²SCAN+U single point with density of states, 2 runs (22 atoms, 80 k-points, 693-point k-mesh for the density of states, spin-polarised): 91 s to 1.9 min each on 16 vCPUs (Intel Xeon).", "Of these, the runs added for the analysis of the shells used 31 vCPU-minutes.", "Of these, the runs added for the analysis of the band edges used 24 vCPU-minutes."]}}